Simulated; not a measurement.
{"film": "amorphous Ga–Zn oxide (Ga:Zn = 1:1)", "defect": "an oxygen vacancy", "method": "Plane-wave PAW DFT in VASP 6.6.1, with the potentials In_d, Ga_d_GW, Zn, O and H, at 450 eV, in a periodic amorphous cell of about 72 metal atoms, made self-consistent at the one k-point (¼, ¼, ¼). Each run begins with a rough one in PBEsol, which in a charged cell gives a BRMIX warning, as it starts from neutral atoms. Every run is a single point at a structure that r²SCAN relaxed in our DFT code, in a cell that a learned potential had quenched. A defect's structure is a minimum from a search about one site. It needn't be the lowest there, nor its charge the stable one. The cell has one defect for about 100 O, and a uniform background cancels any charge. Its O are matched to the perfect film's by the least movement, which also names any vacant site, and a distance from the defect is from the nearest of that site and its H. r²SCAN and LAK are meta-GGAs, and HSE06 is a screened hybrid. A shift is a core electron's binding energy, as XPS sees it, less its element's mean in the perfect cell. An initial-state shift has no hole, and is that of the depth of r²SCAN's 1s level, for the metals too. A shift with the hole comes from the cost in total energy of taking an electron from one atom's O 1s, In 3d, Ga 2p or Zn 2p shell and out of the cell, while the valence electrons relax, without spin, and the atoms and the other core electrons are held. That cost less the 1s level's depth is set against its mean over eight O, or two atoms of that metal, drawn at random from the perfect cell, and the difference is added to the initial-state shift. A defect's cell is aligned with the perfect one on the levels of the half of the atoms that lie furthest from the defect. The atoms described are any hydroxyl's O, the nearest metal to any H on metal and, where electrons are trapped, the nearby metal or pair of metals whose spheres gain most s electrons in r²SCAN. Beside an H, those must also match the metals that hold the electrons in our DFT code. If that leaves no O or no metal, the most changed one is added, which is that within 4 Å whose 1s level the defect moves most, up or down. In, Ga and Zn count as bonded to O within 2.65, 2.35 and 2.5 Å, and to H within 2.45, 2.2 and 2.25, and H to O within 1.3.", "film's_making": "The film is modelled by 8 cubic, periodic and stoichiometric cells of 162 atoms, with no surface and no hydrogen of their own. A learned potential cooled each from a melt, at 10 K/ps from 1,900 to 700 K, at no pressure. r²SCAN relaxed the cells to zero pressure, though a cube keeps a shear stress of about 1 GPa, and aged them: it put a vacancy (neutral, and +2) or a proton at each O, or a hydride beside each metal atom, relaxed, undid that and relaxed again, and kept any form that was over 0.04 eV lower with no O–O or metal–metal bond. A wider search can still find lower ones. A sputtered or ALD film isn't made so, and its structure may differ.", "known_errors": "An initial-state shift can have the wrong sign beside a defect: in our first 450 or so defects, r²SCAN's hole added 0.4 to 1.0 eV at a hydroxyl, and took 0.3 to 1.0 eV from a metal with trapped electrons, 0.2 ± 0.1 from a hydride's metal and 0.1 ± 0.2 from an O beside a vacancy. Beside a charged defect that was alone, with no free carriers, the shifts would be roughly 0.2 eV higher for each positive charge and lower for each negative one, which can be 100% of them, and that isn't added. The few drawn atoms leave the zero of the shifts with a hole unsure by about 0.04 eV, or 8% of a shift of 0.5 eV. In five defects' cells, a cutoff of 600 eV or four k-points moved r²SCAN's shifts by at most 0.01 eV, or 2% of their mean size. Between gases, such shifts were within about 5% of those of PySCF with all electrons, though each metal had only two or three gases. No larger cell was tried, and no second code has repeated a film.", "lab_check": "Against hydroxyls' measured O 1s shifts in eight crystalline hydroxides and oxyhydroxides, r²SCAN's were 14% (0.16 eV) off on average, mostly too small, which passes our bar of 25%. LAK's and HSE06's were 12% off. In amorphous InGaZnO₄, ZnGa₂O₄ and ZnAl₂O₄, seven separations of O 1s from a metal's line, less the same in that metal's own oxide, were 92% (0.23 eV) off in r²SCAN, which misses that bar, though the sources themselves scatter by 0.1 to 0.3 eV. The shifts of metal–metal bonds in GaSe and InSe had the right sign and were 33% too small, but are too few for a test. No shift at a vacancy or a hydride was checked.", "series": "XPS shifts: oxygen vacancies in amorphous Ga–Zn oxide (Ga:Zn = 1:1)", "cell": {"name": "cell 5, site 85", "atoms_with_no_defect": "Ga36 Zn36 O90", "side_Å": 12.7, "film's_density_g/cm³": 5.17}, "charge": "+2", "metals_about_the_vacant_site_in_the_perfect_film": "Ga2Zn", "atoms_within_4_Å_of_the_defect_or_described_below,_by_their_numbers_in_this_cell,_xyz_in_Å": "the vacant site: 0.00 0.00 0.00; Zn 58: -0.51 0.20 1.51; O 143: 1.10 -1.62 -0.45; O 103: 1.28 0.94 1.26; Ga 28: 2.15 -0.24 0.14; O 127: -2.29 0.10 0.58; Ga 9: 0.20 -1.59 -2.09; O 74: 0.12 -1.56 2.26; O 72: -1.41 -0.75 -2.27; O 145: -1.65 2.06 -1.56; O 117: -1.26 -2.84 0.21; Zn 64: -0.68 1.00 -2.91; O 86: 0.99 -0.19 -2.98; Ga 5: 0.44 -3.05 1.05; Ga 7: -2.68 -1.79 0.52; Ga 34: -3.01 1.16 -0.80; O 138: 3.19 0.62 -1.24; O 130: 1.40 3.16 -0.94; O 124: -1.47 1.00 3.12; Zn 54: -0.43 3.45 -1.16; Ga 14: 2.05 1.80 2.79; O 153: 3.78 -1.05 0.65", "about_this_form": ["The film doesn't go back once this defect is undone, so its changes include a lasting rearrangement."], "atoms": [{"line": "O 1s of atom 143", "is": "the most changed O within 4 Å", "neighbours_(and_how_many_O_each_metal_has)": "Ga at 1.83 Å (4 O), Ga at 1.87 Å (4 O), Ga at 2.18 Å (6 O)", "from_the_defect_Å": 2.01, "in_the_perfect_film": "Ga at 1.85 Å (5 O), Ga at 1.97 Å (5 O), Zn at 2.00 Å (5 O)", "moved_from_there_Å": 1.0, "initial-state_shift_in_r²SCAN_eV": 0.4, "of_which_the_change_from_the_perfect_film_eV": 1.04, "shift_with_the_hole_eV": {"r²SCAN": 0.38, "LAK": 0.41, "HSE06": 0.4}}, {"line": "Zn 2p of atom 58", "is": "the most changed metal within 4 Å", "neighbours": "O at 1.96, 2.01, 2.02 and 2.03 Å; nearest metal Zn at 2.80 Å", "from_the_defect_Å": 1.61, "in_the_perfect_film": "O at 1.93, 1.96, 2.04, 2.27 and 2.28 Å; nearest metal Zn at 2.69 Å", "moved_from_there_Å": 0.77, "initial-state_shift_in_r²SCAN_eV": 0.67, "of_which_the_change_from_the_perfect_film_eV": 0.51, "shift_with_the_hole_eV": {"r²SCAN": 0.71, "LAK": 0.75, "HSE06": 0.73}}], "other_atoms_within_4_Å": {"columns": "the atom (and its neighbours), its distance from the defect in Å, its initial-state shift in r²SCAN, and the change in that from the perfect film, in eV", "rows": ["O 103 (Ga2Zn, was Ga2Zn2) 2.03 0.80 0.46", "Ga 28 (4 O) 2.16 0.84 0.42", "O 127 (Ga2Zn2, was Ga2Zn) 2.37 0.69 0.92", "Ga 9 (4 O, was 5 O) 2.63 0.28 0.48", "O 74 (GaZn3) 2.75 0.07 0.26", "O 72 (Ga2Zn) 2.78 -0.16 0.08", "O 145 (GaZn2) 3.07 -0.45 -0.08", "O 117 (Ga2Zn, was Ga3Zn) 3.12 -0.35 -0.68", "Zn 64 (4 O) 3.15 -0.02 -0.04", "O 86 (Ga2Zn) 3.15 0.09 0.24", "Ga 5 (6 O, was 5 O) 3.26 -0.34 -0.42", "Ga 7 (4 O) 3.26 0.09 -0.34", "Ga 34 (4 O) 3.32 -0.07 0.33", "O 138 (Ga3Zn) 3.47 1.18 -0.07", "O 130 (Zn3, was GaZn2) 3.58 -0.45 -0.72", "O 124 (GaZn3) 3.59 0.52 0.06", "Zn 54 (4 O) 3.66 0.27 -0.05", "Ga 14 (4 O) 3.90 0.52 0.32", "O 153 (Ga3, was Ga2Zn) 3.98 0.65 0.58"]}, "initial-state_shifts_in_r²SCAN_of_the_cell's_89_O": {"mean_change_from_the_perfect_film_of_the_12_within_4_Å_eV": 0.17, "greatest_eV": {"here": 1.18, "at_the_same_sites_in_the_perfect_film": 1.25}, "number_over_+0.8_eV": {"here": 4, "at_the_same_sites_in_the_perfect_film": 1}}, "rough_addition_to_the_shifts_beside_the_defect_if_it_were_alone,_with_no_background_or_free_carriers,_as_a_point_charge_in_the_film's_calculated_static_permittivity_eV": 0.49, "mean_seconds_for_one_hole_on_16_vCPUs,_with_the_last_two_starting_from_r²SCAN's_orbitals": {"the start in PBEsol": 210, "r²SCAN": 280, "LAK": 298, "HSE06": 2251}, "run_times": ["r²SCAN ground state, with core levels and field gradients, in VASP, 2 runs (161 to 162 atoms): 594 to 818 s each on 16 vCPUs (AMD EPYC, Intel Xeon).", "single points with a core hole in r²SCAN, then LAK, then HSE06, in VASP, 2 runs (161 atoms): 2,891 to 3,190 s each on 16 vCPUs (AMD EPYC).", "LAK ground state, with core levels and field gradients, in VASP (161 atoms): 419 s on 16 vCPUs (AMD EPYC).", "HSE06 ground state, with core levels and field gradients, in VASP (161 atoms): 2,589 s on 16 vCPUs (Intel Xeon)."]}